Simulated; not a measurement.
{"formula": "BaYAgSe3", "space_group": "Cmcm", "property": "self-trapping of a carrier as a small polaron", "of": {"carrier": "hole"}, "method": {"name": "r²SCAN+rVV10 supercell at one k-point, searched from several distortions in PBEsol, with the carrier's self-interaction avoided by taking its energy from an orbital of the distorted, neutral cell and its forces from a run with a twentieth of it, and corrected for the cell's size", "program": "VASP 6.6.1, with our DFT code for the permittivities, and pydefect 0.10.1 for the correction", "known_error": "In 34 cases in oxides and halides, of which only three were free holes, it agreed with measurement on whether a carrier traps itself."}, "notes": ["A starting distortion around a single atom was calculated for Se and Ag, and for no other element.", "Only a few of the crystal's bonds and sites were distorted, so a trap elsewhere isn't ruled out.", "The remaining notes are on the crystal's structure and ground state.", "r²SCAN+rVV10 puts Cu's and Ag's filled d levels too high, so such a compound's gap is typically 0.6 to 1.1 eV too narrow, and can close."], "values": {"trapping_energy_eV": 0.0}, "structure": {"cell": {"a": 4.253, "b": 14.098, "c": 10.678}, "sites": [["Ag", "4c", 0, 0.4682, 0.25], ["Ba", "4c", 0, 0.7503, 0.25], ["Y", "4a", 0, 0, 0], ["Se", "4c", 0, 0.0787, 0.25], ["Se", "8f", 0, 0.3629, 0.0494]], "relaxed_in": "r²SCAN+rVV10", "starting_structure": "a measured one from the Crystallography Open Database"}, "ground_state": {"method": "r²SCAN+rVV10", "program": "our DFT code", "energy_above_hull_meV_per_atom": 0, "magnetic_order": "none"}, "notes_on_the_results": {"notes": ["The supercell has 48 atoms, and its images lie 9.5 Å apart. In that cell, at one mean-value k-point, away from Γ, VASP relaxed six starting distortions with PBEsol, in which none bound the hole, and then the likeliest that hadn't stayed localised with r²SCAN+rVV10. In r²SCAN+rVV10, at that k-point, the undistorted cell's highest filled orbital is 65% on Se and 28% on Ag, counting only what lies within spheres about the atoms.", "No self-trapped hole was found. Held on and around one Se (one with 1 Ag, 3 Ba and 2 Y neighbours), it costs 0.38 eV more than a free hole at the valence-band top, and is on the verge of spreading out. So the trapping energy is given as 0. A large polaron, wider than the cell, isn't ruled out."]}, "run_times": {"this_property": ["Our DFT code, r²SCAN single point, 2 runs (12 atoms): 15 s (48 k-points) and 25 s (144 k-points) on 4 vCPUs (AMD EPYC).", "Our DFT code, r²SCAN single point with band energies (12 atoms, 48 k-points, bands at 52 k-points): 10 s on 16 vCPUs (AMD EPYC).", "Our DFT code, r²SCAN single point with band energies (12 atoms, 48 k-points, bands at 8 k-points): 11 s on 4 vCPUs (AMD EPYC).", "Our DFT code, r²SCAN DFPT Γ-point phonons, permittivity and Born charges with their ground state (12 atoms, 81 k-points, further k-points of its own for the field's response): 76 s on 16 vCPUs (AMD EPYC).", "pydefect, finite-size charge corrections, 4 runs: 2 to 3 s each on 4 vCPUs, summing to 11 s."]}}